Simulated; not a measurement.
{"property": "adsorption energy", "adsorbate": "RuCp2", "adsorbate_name": "bis(cyclopentadienyl)ruthenium", "adsorbate_formula": "C10H10Ru", "surface": "graphite(0001)", "series": ["Adsorption of RuCp2 on layered materials, changing the material"], "definition": "The energy of the slab with one adsorbate, less those of the relaxed clean slab and the free adsorbate, so that a negative one means binding. It has no zero-point, thermal or spin–orbit term.", "method": "Plane-wave PAW DFT, with a dipole correction and Gaussian smearing of 0.2 eV, extrapolated to none. r²SCAN+rVV10 relaxed the slabs at a cutoff of 570 eV with a shifted 3×3 mesh. rev-vdW-DF2 and RPBE-D3 are self-consistent single points on those structures, at 510 eV. D3 is the dftd3 library's, with zero damping for RPBE. The free adsorbate is in a box, at Γ with 0.01 eV of smearing, relaxed from a conformer that the learned potential OrbMol chose. The DFT code's cutoffs are the middle of a smooth edge, and its single points have its search for lower electronic states. The slab's runs have no spin, and that with the adsorbate was tested for a magnetic state.", "slab": "The slab was cut from the bulk crystal, with 3 sheets. The lowest 2 are held. Its cell has 150 C, and one adsorbate on one side, which is 0.77 per nm².", "search": "The learned potential PET-MAD with D3 and another learned potential proposed poses from 240 starts and 48 further moves. DFT took a few steps in 10 trials, and went on to relax 3. The search was for the whole molecule, and didn't look for its reactions, whose products may lie much lower. A further search with PET-MAD, from 80 more starts, let the molecule's ligands slip on its metal, and DFT's trials include its best whole poses. Starts were put in contact, so a barrier may lie between the gas and a structure here.", "known_errors": "Against 9 measured energies of hydrocarbons, N₂ and CO on graphite or graphene, r²SCAN+rVV10 passed our check. It missed them by 0.01 eV on average (3% of their mean), and changes between like cases by 0.02 eV (7%). The other methods' errors in the energies were 6% in rev-vdW-DF2 and 6% in RPBE-D3. None of those adsorbates had Ru, so this case counts as unchecked. In 76 adsorptions of molecules on silicon and, less often, its oxide and nitride, mostly weak ones, the mean differences from our values corrected to CCSD(T) were 8% (0.05 eV) for r²SCAN+rVV10, 10% for rev-vdW-DF2, 12% for ωB97M-V, 15% for RPBE-D3 and 17% for HSE06-D3. In 70 random cases, two searches that were at least as thorough as this one differed by over 0.05 eV in five (by up to 1.2 eV, or about 50%), and in a sixth only one of them found a minimum with the molecule whole. So a lower structure is missed in a few per cent or more. In 25 cases, 1.3 to 2 times the area moved the energy by 0.02 eV on average (1%), and 0.19 at most. In 27 cases on nine crystalline faces, a slab half as thick again moved it by 0.01 eV on average (1%) and 0.08 at most, but on rutile TiO₂(110) the thickness moved it by up to 0.3 eV (12%).", "adsorption_energy_eV": {"r²SCAN+rVV10": -0.55, "rev-vdW-DF2": -0.49, "RPBE-D3": -0.54}, "agreement": "The 3 functionals agree on the sign. They span 0.06 eV, or 11% of r²SCAN+rVV10's value.", "log10_of_the_desorption_rate_per_s": {"about": "Only an estimate, which takes the binding energy for the barrier. Its prefactor of 1e16 per second is assumed, and could be off by two or three powers of ten. Each 0.1 eV of error in the energy is about another, and r²SCAN+rVV10 mostly binds too strongly, so the true rate is probably higher, and may lie outside the range. A reaction may come first.", "150 °C": {"r²SCAN+rVV10": 9, "range_over_the_functionals": [9, 10]}, "300 °C": {"r²SCAN+rVV10": 11, "range_over_the_functionals": [11, 12]}}, "in_r²SCAN+rVV10": {"geometry": {"about": "A bond here is a distance within 0.4 Å of the sum of two covalent radii, or 0.3 Å with H.", "binding": "No atom of it is within bonding distance of the surface, and it has no ordinary hydrogen bond.", "pair_that_comes_nearest_to_a_bond_ang": {"adsorbate H to surface C": 2.78}, "height_of_its_lowest_C_over_the_outermost_C_ang": 3.4, "largest_move_in_the_slab_but_for_H_ang": {"C": 0.08}, "shortest_distance_to_its_periodic_images_ang": 7.21}, "parts_of_the_energy_eV": {"straining_the_slab": 0.0, "straining_the_adsorbate": 0.0, "joining_the_two_in_those_shapes": -0.55}, "rVV10's_term_within_the_whole_eV": -0.44, "bader_charges_e": {"net_on_the_adsorbate's_atoms": -0.01}, "dipole_of_the_free_adsorbate_debye": 0.0, "work_function_clean_and_covered_eV": [4.29, 4.26], "other_relaxed_structures": [{"binding": "No atom of it is within bonding distance of the surface, and it has no ordinary hydrogen bond.", "energy_from_the_same_zero_eV": -0.52}, {"binding": "No atom of it is within bonding distance of the surface, and it has no ordinary hydrogen bond.", "energy_from_the_same_zero_eV": -0.47}], "structure": {"about": "In Å, from the slab's nearest atom, with z along the outward normal.", "cell_ang": [[12.274, 0.0, 0.0], [-6.137, 10.629, 0.0], [0.0, 0.0, 28.0]], "adsorbate": ["Ru -1.27 0.76 4.39", "C -2.41 -1.05 4.79", "C -1.25 -1.03 5.63", "C -0.10 -1.03 4.79", "C -0.53 -1.06 3.43", "C -1.96 -1.07 3.43", "H -3.43 -1.06 5.12", "H -1.25 -1.01 6.71", "H 0.93 -1.02 5.13", "H 0.11 -1.07 2.57", "H -2.60 -1.09 2.56", "C -1.29 2.56 5.62", "C -2.44 2.56 4.78", "C -1.99 2.58 3.42", "C -0.56 2.59 3.43", "C -0.13 2.58 4.79", "H -1.29 2.55 6.70", "H -3.47 2.55 5.10", "H -2.62 2.59 2.55", "H 0.08 2.61 2.56", "H 0.90 2.59 5.12"], "nearest_atoms_of_the_slab": ["C 0.00 0.00 0.00", "C -3.68 2.13 0.01", "C -2.45 0.00 0.00", "C -3.68 -0.71 0.01", "C -2.45 1.42 0.00", "C 1.23 -0.71 0.01", "C 0.00 1.42 0.00", "C 1.23 2.13 0.01", "C -3.68 3.54 0.02", "C -1.23 -0.71 0.00", "C -1.23 2.13 0.00", "C 1.23 3.54 0.02", "C -3.68 -2.13 0.02", "C 1.23 -2.13 0.02", "C -1.23 3.54 0.01", "C 0.00 4.25 0.02", "C -2.45 4.25 0.02", "C -1.23 -2.12 0.01", "C -2.45 -2.83 0.02", "C 0.00 -2.83 0.02", "C -4.91 1.42 0.02", "C -4.91 0.00 0.02", "C 2.45 0.00 0.02", "C 2.45 1.42 0.02", "C -4.91 4.25 0.03", "C 2.45 4.25 0.03", "C -4.91 -2.83 0.03", "C 2.45 -2.83 0.03"]}}, "orbital_levels_from_the_vacuum_eV": {"about": "An empty level within 1.2 eV of the vacuum is left out.", "r²SCAN+rVV10": {"free_adsorbate": {"highest_filled": -4.82}}}, "runs_below": "They are those on the slab with its adsorbate, and any that ran out of memory. The references' had like inputs, and are left out with their warnings. The first steps were stopped after six on purpose, which the DFT code can call a failure.", "run_times": ["relaxations with a learned potential, and not DFT (171 atoms): 41 s on one shared H100.", "search for poses with the learned potential PET-MAD-S 1.6.0 and D3, 2 runs (171 atoms): 3,146 to 3,376 s each on 16 vCPUs (AMD EPYC, Intel Xeon).", "r²SCAN+rVV10 first steps from several poses in the DFT code, 3 runs (171 atoms): 1,543 to 2,916 s each on 8 vCPUs (Intel Xeon).", "r²SCAN+rVV10 relaxation, 3 runs (171 atoms): 134 to 275 s each on 8 vCPUs (AMD EPYC, Intel Xeon).", "r²SCAN+rVV10 single point (171 atoms): 706 s on 16 vCPUs (Intel Xeon).", "r²SCAN+rVV10 single point, 2 runs (171 atoms): 560 to 576 s each on 8 vCPUs (Intel Xeon).", "rev-vdW-DF2 and RPBE single points (171 atoms): 421 s on 8 vCPUs (Intel Xeon)."]}